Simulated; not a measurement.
{"formula": "Pd2Cu2Sb", "space_group": "R-3m", "property": "relaxed structure and formation energy", "method": {"name": "r²SCAN", "program": "dft", "known_error": "On compounds other than oxides and halides in our tests, it missed measured formation enthalpies by 0.06 eV per atom and volumes by 1.6% on average. Its competing phases and elements may have used any of our builds. Put on one zero, their energies agreed within 0.13 meV per atom in nine of ten, but about one magnetic run in fifty ended in another state."}, "notes": ["A learned potential took the relaxation's first steps, and DFT finished it. No distortion of lower symmetry was looked for, except any that an order of spins or orbitals brings, so the crystal may be unstable against one.", "The values with spin–orbit coupling rest on a further run, with no atom moved. All the others leave it out.", "The hull is built from a list of measured and predicted phases of these elements, in the same method. Most of those were relaxed by a learned potential and then loosely by DFT, which in a few left the potential's cell as it was.", "In our tests the cohesive energies of 22 transition metals missed by 0.4 eV per atom on average, and a compound carries its elements' errors in proportion.", "The states at the Fermi level are averaged over about 0.1 eV.", "The formation energy is relative to fcc Pd (ferromagnetic in r²SCAN, unlike the real metal; the moments lower that metal by about 10 meV per Pd atom), fcc Cu and rhombohedral Sb.", "Our list of phases has no other structure of this formula, so none was compared."], "values": {"formation_energy_eV_per_atom": -0.18, "energy_above_hull_meV_per_atom": 88, "cohesive_energy_eV_per_atom": 3.89, "band_gap_eV": 0.0, "states_at_fermi_level_per_eV_per_atom": 0.34, "unenhanced_sommerfeld_coefficient_mJ_per_K2_per_mol_of_atoms": 0.81, "density_g_per_cm3": 10.23, "volume_Å3_per_atom": 14.99, "magnetic_order": "none", "formation_energy_with_spin_orbit_eV_per_atom": -0.174, "band_gap_with_spin_orbit_eV": 0.0, "states_at_fermi_level_with_spin_orbit_per_eV_per_atom": 0.35, "dimensions_of_bonding": 3, "is_polar": false, "nearest_neighbours_Å": {"Cu–Cu": 2.58, "Cu–Sb": 2.63, "Pd–Sb": 2.66}, "neighbours": {"Pd": "3 Sb at 2.66 Å, 7 Cu (3 at 2.72, 1 at 2.91 and 3 at 3.03 Å) and 4 Pd (1 at 2.78 and 3 at 3.11 Å)", "Cu": "3 Cu at 2.58 Å, 1 Sb at 2.63 Å and 7 Pd (3 at 2.72, 1 at 2.91 and 3 at 3.03 Å)", "Sb": "2 Cu at 2.63 Å and 6 Pd at 2.66 Å"}, "lowest_mixture_of_other_formulas": [{"formula": "Pd2Sb", "space_group": "Cmc2_1", "share_of_atoms": 0.6, "formation_energy_eV_per_atom": -0.446, "structure_is_from": "the Materials Project"}, {"formula": "Cu", "share_of_atoms": 0.4}], "energy_above_that_mixture_meV_per_atom": 88}, "structure": {"cell": {"a": 4.327, "c": 13.865}, "sites": [["Pd", "6c", 0, 0, 0.3999], ["Cu", "6c", 0, 0, 0.19], ["Sb", "3a", 0, 0, 0]], "relaxed_in": "r²SCAN", "before_relaxation": {"source": "a calculated one from the Alexandria database", "space_group": "R-3m", "cell": {"a": 4.377, "c": 13.953}, "sites": [["Pd", "6c", 0, 0, 0.3989], ["Cu", "6c", 0, 0, 0.1904], ["Sb", "3a", 0, 0, 0]]}}, "notes_on_the_results": {"notes": ["No lower state came from starting with parallel spins."]}, "run_times": {"relaxation_and_ground_state": ["The learned potential PET-MAD, first guess at the structure, which DFT may not use (5 atoms): 11 s on 4 vCPUs (AMD EPYC).", "r²SCAN single point, 5 runs (5 atoms): from 6 s (448 k-points, light settings) to 11 s (1,600 k-points) on 4 vCPUs (AMD EPYC), summing to 43 s.", "r²SCAN relaxation (5 atoms, 675 k-points, 5 steps): 16 s on 4 vCPUs (AMD EPYC).", "r²SCAN relaxation (5 atoms, 1,600 k-points, 5 steps): 10 s on 16 vCPUs (AMD EPYC).", "r²SCAN single point with band energies (5 atoms, 675 k-points, bands at 292 k-points): 19 s on 4 vCPUs (AMD EPYC).", "r²SCAN single point with density of states (5 atoms, 245 k-points, 1,960-point k-mesh for the density of states): 15 s on 4 vCPUs (AMD EPYC).", "r²SCAN+SOC single point with density of states (5 atoms, 245 k-points, 1,960-point k-mesh for the density of states): 11 s on 16 vCPUs (AMD EPYC).", "Together these used 13 vCPU-minutes."]}}